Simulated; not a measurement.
{"formula": "Mg2HgSe3", "space_group": "Cc", "property": "Seebeck coefficient against doping and temperature", "of": {"carriers": "holes"}, "method": {"name": "Boltzmann equation at a constant relaxation time, on HSE06's bands with spin–orbit coupling, as our own script fitted them to its levels and r²SCAN's", "program": "The DFT code and BoltzTraP2 26.3.1"}, "notes": ["BoltzTraP2 interpolated the bands from 193 k-points that symmetry leaves distinct, and misses further points near the edges by about 1 meV.", "Each mass is that of one parabolic band with as many holes and the same conductivity or Seebeck coefficient.", "The values without an axis are for grains of all orientations side by side. In so low a symmetry the axes are the conductivity's principal ones, which are found anew at each doping and temperature.", "While one sign of carrier conducts, the coefficient depends on how the relaxation time changes with energy, and not on its length. The second set of values has scattering in proportion to the density of states, which in doped crystals missed measurements by more, nearly always falling short, and sometimes had the wrong sign.", "The highest power factor is sought among the dopings of 10¹⁷ to 10²¹ per cm³ that give the coefficient the carriers' own sign, and leave the Fermi level within 0.5 eV of the gap.", "Doping only moves the Fermi level in the static crystal's bands, which is crude at 10²¹ per cm³. Phonon drag and polarons are left out, and whether the crystal can be so doped or so heated isn't calculated.", "The remaining notes are on the crystal's structure and ground state.", "The gap in r²SCAN+rVV10 is typically 20 to 30% too narrow, by our tests."], "caution": "Some of these results are doubtful; see the notes after them.", "structure": {"cell": {"a": 7.337, "b": 12.709, "c": 7.361, "beta": 109.6}, "sites": [["Mg", "4a", 0, 0.0821, 0], ["Mg", "4a", 0.0043, 0.2491, 0.5003], ["Hg", "4a", 0.0036, 0.4137, -0.0001], ["Se", "4a", 0.3707, 0.0876, 0.116], ["Se", "4a", 0.3745, 0.2571, 0.6309], ["Se", "4a", 0.3896, 0.4161, 0.1309]], "relaxed_in": "r²SCAN+rVV10", "starting_structure": "a calculated one from the Alexandria database"}, "values": {"net_doping_per_cm3": [1e+18, 1e+19, 1e+20, 1e+21], "seebeck_coefficient_microvolt_per_K": {"300 K": [552, 357, 186, 60], "600 K": [665, 468, 275, 107], "900 K": [720, 522, 326, 143]}, "seebeck_coefficient_with_scattering_by_density_of_states_microvolt_per_K": {"300 K": [444, 254, 106, 28], "600 K": [576, 379, 196, 56], "900 K": [644, 446, 253, 87]}, "seebeck_coefficient_by_axis_microvolt_per_K": {"best conducting": {"300 K": [536, 343, 178, 59], "600 K": [659, 461, 270, 101], "900 K": [711, 513, 317, 133]}, "second": {"300 K": [569, 374, 195, 64], "600 K": [676, 478, 285, 114], "900 K": [729, 531, 334, 148]}, "third": {"300 K": [574, 377, 191, 56], "600 K": [667, 469, 275, 109], "900 K": [727, 529, 333, 158]}}, "conductivity_over_relaxation_time_1e18_per_ohm_m_s": {"300 K": [0.026, 0.26, 2.4, 20], "600 K": [0.022, 0.22, 2.2, 18], "900 K": [0.019, 0.19, 1.9, 16]}, "conductivity_over_relaxation_time_by_axis_1e18_per_ohm_m_s": {"best conducting": {"300 K": [0.045, 0.44, 3.8, 31], "600 K": [0.035, 0.34, 3.3, 27], "900 K": [0.028, 0.28, 2.8, 23]}, "second": {"300 K": [0.02, 0.2, 2.0, 18], "600 K": [0.019, 0.19, 1.9, 17], "900 K": [0.017, 0.17, 1.7, 15]}, "third": {"300 K": [0.014, 0.14, 1.5, 11], "600 K": [0.013, 0.13, 1.3, 10], "900 K": [0.011, 0.11, 1.1, 9.5]}}, "fermi_level_below_the_valence_band_top_eV": {"300 K": [-0.09, -0.03, 0.04, 0.18], "600 K": [-0.26, -0.14, -0.01, 0.16], "900 K": [-0.45, -0.27, -0.09, 0.13]}, "conductivity_mass_in_electron_masses": {"300 K": [1.1, 1.1, 1.2, 1.4], "600 K": [1.3, 1.3, 1.3, 1.6], "900 K": [1.5, 1.5, 1.5, 1.8]}, "seebeck_mass_in_electron_masses": {"300 K": [1.6, 1.6, 1.8, 2.0], "600 K": [1.9, 1.9, 1.9, 1.9], "900 K": [1.9, 1.9, 1.9, 1.9]}, "highest_power_factor_over_relaxation_time_1e10_W_per_m_K2_s": {"300 K": 10, "600 K": 23, "900 K": 34}, "doping_at_that_power_factor_per_cm3": {"300 K": 3e+20, "600 K": 5e+20, "900 K": 7e+20}, "seebeck_coefficient_at_that_power_factor_microvolt_per_K": {"300 K": 115, "600 K": 156, "900 K": 168}, "gap_of_these_bands_eV": 2.09}, "ground_state": {"method": "r²SCAN+rVV10", "program": "dft", "energy_above_hull_meV_per_atom": 33, "magnetic_order": "none"}, "notes_on_the_results": {"notes": ["The bands are r²SCAN's, corrected by a fit to HSE06's own levels at 38 k-points. Near the edges the fit misses a point that is left out of it by about 3 meV, on average.", "The bands have a gap of 2.09 eV, against a gap of 1.68 eV in r²SCAN with spin–orbit coupling.", "Within 0.3 eV of their top, the valence bands have maxima at Γ (one valley) and at Γ (one valley, 0.04 eV lower)."], "on_the_method": {"known_error": "In our only tests with gaps over 1 eV in r²SCAN, on three oxides and TiCoSb, whose gaps reach 2.2 eV, it fell short of all 14 measured coefficients, typically by a third."}}, "run_times": {"this_property": ["r²SCAN single point, 2 runs (12 atoms): 9 s (3×3×3 k-mesh) and 46 s (5×5×5 k-mesh) on 4 vCPUs.", "r²SCAN single point with band energies, 2 runs (12 atoms, 3×3×3 k-mesh): 12 s (bands at 13 k-points) and 52 s (bands at 78 k-points) on 4 vCPUs.", "r²SCAN+SOC single point with band energies, 7 runs (12 atoms, 3×3×3 k-mesh): from 18 s (bands at 7 k-points) to 65 s (bands at 56 k-points) on 16 vCPUs (AMD EPYC), summing to 4.6 min.", "Gaussian-process model of a hybrid's correction to the bands, 3 runs: 1 to 2 s each on 4 vCPUs (AMD EPYC), summing to 5 s.", "HSE06+SOC single point with band energies, 4 runs (12 atoms, 18 k-points, light settings): from 2.5 min (bands at 6 k-points) to 3.3 min (bands at 9 k-points) on 32 vCPUs, summing to 11 min.", "BoltzTraP2, band interpolation and Boltzmann transport (12 atoms, 14 bands, 193 irreducible k-points): 6 s on 4 vCPUs (AMD EPYC).", "BoltzTraP2, band interpolation and search for valleys (12 atoms, 14 bands, 193 irreducible k-points): 3 s on 4 vCPUs (AMD EPYC).", "Together these used 7.5 vCPU-hours."]}}